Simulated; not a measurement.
{"material": "amorphous Ge₁₅Se₆₅Te₂₀", "family": "selector and phase-change alloys", "design": {"base": "Se", "second": "Ge", "second_percent": 15, "third": "Te", "third_percent": 20, "fourth": null, "fourth_percent": 0}, "nominal_atomic_percent": {"Ge": 15.0, "Se": 65.0, "Te": 20.0}, "method": "One cell of this glass, which learned potentials quenched from the melt and DFT then relaxed. One cell's values scatter about the glass's. The melts were cooled under a load, which was chosen to bring six trial glasses near their measured densities. So fast a quench leaves more disorder than a real glass has, and the composition may really crystallise or unmix. VASP then calculated the cells in r²SCAN+rVV10 at one k-point, without spin. A cell counts as relaxed if no force is over 0.15 eV/Å. A learned potential proposes how the ions follow a strain or a field, and directions in which it slides are pinned. That can leave one cell's modulus a fifth too high. The moduli are Voigt's averages, an upper bound. Neighbours are counted within 0.4 Å of the sum of their covalent radii but not across four-membered rings, and their means are over the atoms. The mean bond length averages each kind of bond's median. The formation energy is from the elements' crystals and molecules, whose runs had their own cutoff and k-meshes, with no correction. The electrons' responses are plain r²SCAN's. The spectrum is of independent electrons on a finer mesh, with the empty bands raised by HSE06's shift. Tauc's line is fitted where α is 100,000 to 400,000 per cm. The index is at 1550 nm, from that spectrum alone. The index leaves out the defects' absorption, below the Tauc gap or under 0.25 eV in r²SCAN. A nearly gapless cell's index can be a fifth from the others'.", "check_against_measurements": {"summary": "Against measurements on chalcogenide films and glasses, this method's mean error, and its root-mean-square error in a change, were: density 3% low and 4% (32 cases, and 1 with no value); Young's modulus 14% low and 20% (32 cases); index 7% high and 11% (18 cases); dielectric constant κ 4% high and 24% (8 cases, and 2 with no value); Tauc gap 22% low and 29% (27 cases). Over amorphous materials of all sorts, they were 1% high and 2% for 50 bond lengths, and 1% high and 13% for 53 coordination numbers. Between like materials the Tauc gap did no better than predicting no change. There were too few cases to judge dielectric constant κ. No formation energy or thermal conductivity was compared.", "properties": {"density": {"bar": "met", "least_change_taken_as_resolved": "10%"}, "Young's modulus": {"bar": "missed, with an error in a change of 20%, against a bar of 13% and 44% for predicting no change", "least_change_taken_as_resolved": "22%"}, "refractive index": {"bar": "missed, with an error in a change of 11%, against a bar of 3.5% and 22% for predicting no change", "least_change_taken_as_resolved": "13%"}, "mean bond length": {"bar": "missed, with an error in a change of 2.7% among films, against a bar of 2% and 22% for predicting no change", "least_change_taken_as_resolved": "4%"}, "mean coordination number": {"bar": "missed, with an error in a change of 13% (15% among films), against a bar of 10% and 69% for predicting no change", "least_change_taken_as_resolved": "17%"}}, "failed": {"Tauc gap, between like materials": "an error in a change of 29%, against a bar of 9% and 24% for predicting no change"}}, "atoms_in_the_cell": {"Ge": 15, "Se": 65, "Te": 20}, "density_g_per_cm3": 4.617, "youngs_modulus_gpa": 15.861, "mean_coordination": 2.34, "mean_bond_length_angstrom": 2.459, "formation_energy_ev_per_atom": -0.034, "bulk_modulus_gpa": 12.911, "shear_modulus_gpa": 6.123, "failures": [], "structure_from_the_learned_potential": {"cubic_cell_side_angstrom": 14.725, "positions_angstrom": {"Ge": [[7.979, 8.624, 0.425], [4.891, 4.304, 13.145], [1.799, 12.266, 14.487], [0.476, 13.798, 7.734], [9.669, 11.47, 10.135], [7.198, 11.14, 12.679], [5.422, 13.037, 0.321], [4.204, 3.878, 4.686], [7.0, 13.767, 10.324], [1.485, 13.956, 2.216], [4.13, 7.848, 7.355], [1.085, 1.735, 9.847], [7.532, 3.3, 5.418], [2.76, 11.041, 7.1], [6.982, 5.954, 3.176]], "Se": [[7.288, 14.22, 8.007], [13.406, 6.425, 10.818], [11.982, 11.036, 9.899], [8.774, 1.049, 1.61], [3.308, 2.557, 12.586], [11.491, 2.467, 9.004], [12.151, 11.428, 3.617], [2.035, 7.669, 13.811], [4.374, 5.087, 0.597], [1.883, 3.56, 4.165], [8.552, 5.419, 4.886], [0.473, 11.633, 6.814], [4.708, 0.523, 0.971], [9.118, 1.598, 5.597], [9.261, 4.852, 10.831], [2.569, 6.214, 8.087], [11.707, 13.984, 6.229], [1.646, 2.93, 1.937], [2.915, 3.151, 10.335], [9.098, 9.969, 11.893], [7.545, 13.124, 13.952], [6.554, 3.41, 7.599], [9.933, 9.98, 0.733], [4.689, 6.104, 3.908], [4.224, 3.596, 7.062], [11.697, 7.153, 12.22], [6.11, 6.858, 6.512], [5.618, 0.61, 11.324], [1.606, 14.119, 9.803], [7.533, 4.384, 1.495], [1.581, 11.564, 1.996], [7.109, 8.276, 2.634], [14.261, 9.149, 4.042], [5.883, 11.706, 10.795], [6.084, 9.525, 14.016], [3.904, 12.139, 13.426], [5.793, 11.671, 2.258], [7.075, 3.354, 13.348], [2.902, 10.312, 9.352], [0.686, 2.515, 7.59], [14.326, 14.539, 3.588], [5.92, 2.499, 3.848], [8.389, 11.23, 8.109], [1.521, 0.712, 6.329], [13.324, 10.595, 14.037], [6.979, 13.271, 3.498], [4.982, 9.222, 9.089], [8.596, 6.775, 13.823], [11.988, 12.549, 13.531], [12.751, 8.571, 5.832], [3.181, 9.185, 5.632], [9.345, 13.719, 10.818], [0.569, 10.959, 12.919], [1.123, 14.526, 14.662], [9.548, 5.512, 0.813], [13.669, 5.641, 3.302], [14.572, 8.404, 9.998], [12.927, 14.357, 8.177], [14.086, 1.715, 11.51], [12.663, 2.797, 5.439], [4.978, 6.027, 11.52], [12.77, 14.18, 1.882], [7.451, 7.221, 8.446], [3.653, 14.712, 2.98], [13.425, 4.432, 14.174]], "Te": [[1.812, 5.179, 0.335], [10.816, 2.243, 3.756], [9.068, 8.879, 7.259], [11.836, 11.277, 6.155], [0.345, 7.463, 7.668], [10.41, 1.403, 14.424], [4.884, 0.015, 7.319], [9.395, 13.431, 2.685], [12.742, 13.173, 11.222], [12.44, 5.355, 5.515], [7.348, 2.601, 10.94], [12.524, 6.727, 14.638], [0.931, 7.03, 4.138], [12.105, 3.413, 11.378], [12.819, 1.984, 0.947], [9.866, 10.286, 3.308], [11.242, 8.147, 8.651], [4.505, 12.468, 5.883], [9.811, 4.311, 8.459], [2.499, 6.793, 11.543]]}}, "structure_relaxed_by_dft": {"cubic_cell_side_angstrom": 14.668, "positions_angstrom": {"Ge": [[8.032, 8.674, 0.503], [5.105, 4.125, 13.148], [1.936, 12.201, 14.447], [0.313, 13.86, 7.687], [9.686, 11.389, 10.007], [7.312, 11.173, 12.674], [5.486, 13.055, 0.329], [4.128, 3.893, 4.51], [7.004, 13.569, 10.044], [1.481, 13.881, 2.226], [3.878, 7.803, 7.272], [1.02, 1.738, 9.929], [7.397, 3.303, 5.453], [2.577, 11.081, 7.037], [6.976, 5.982, 3.101]], "Se": [[7.088, 13.952, 7.697], [13.135, 6.666, 10.997], [11.946, 10.853, 9.611], [8.73, 1.098, 1.873], [3.414, 2.426, 12.62], [11.895, 3.171, 8.807], [12.306, 11.34, 3.448], [1.986, 7.417, 14.049], [4.494, 4.785, 0.647], [1.812, 3.556, 3.867], [8.447, 5.392, 4.882], [0.25, 11.607, 6.993], [4.742, 0.595, 0.907], [9.02, 1.651, 5.845], [9.273, 4.748, 10.841], [2.187, 6.201, 7.864], [11.44, 13.765, 6.085], [1.629, 2.765, 1.708], [2.903, 3.128, 10.425], [9.254, 10.052, 11.921], [7.61, 13.201, 13.895], [6.235, 3.412, 7.545], [9.969, 10.013, 0.737], [4.655, 6.145, 3.829], [3.966, 3.711, 6.914], [11.464, 7.396, 12.466], [5.907, 6.835, 6.422], [5.573, 0.422, 11.086], [1.502, 14.078, 9.774], [7.44, 4.467, 1.399], [1.796, 11.511, 2.03], [7.171, 8.339, 2.718], [14.23, 8.955, 3.344], [6.017, 11.506, 10.722], [6.166, 9.531, 13.956], [4.0, 12.201, 13.312], [5.774, 11.626, 2.223], [7.262, 3.104, 13.178], [2.927, 10.546, 9.317], [0.57, 2.569, 7.705], [14.302, 14.482, 3.644], [5.866, 2.468, 3.834], [8.423, 10.973, 7.968], [1.531, 0.836, 6.399], [13.454, 10.514, 14.215], [6.94, 13.076, 3.685], [4.798, 9.13, 9.017], [8.64, 6.809, 13.862], [12.067, 12.361, 13.373], [13.214, 8.424, 5.403], [2.895, 9.186, 5.619], [9.355, 13.687, 10.526], [0.734, 10.722, 13.015], [1.031, 14.394, 14.624], [9.709, 5.587, 0.881], [13.442, 5.357, 3.1], [0.064, 8.43, 10.548], [12.655, 14.409, 8.003], [13.911, 1.655, 11.509], [12.669, 2.862, 5.693], [5.087, 5.953, 11.631], [12.65, 14.199, 2.005], [7.293, 7.116, 8.402], [3.621, 0.132, 2.916], [13.518, 4.69, 14.235]], "Te": [[1.877, 4.769, 14.505], [10.8, 2.265, 4.084], [9.026, 8.611, 7.232], [11.758, 11.142, 5.947], [0.225, 7.861, 8.012], [10.285, 1.267, 14.527], [4.7, 0.098, 7.254], [9.31, 13.385, 2.879], [12.893, 12.835, 11.116], [12.798, 5.497, 5.594], [7.198, 2.398, 10.725], [12.399, 6.795, 0.207], [0.902, 6.78, 3.143], [11.825, 3.319, 11.411], [12.678, 1.972, 1.026], [10.016, 10.15, 3.383], [11.146, 7.753, 9.06], [3.895, 12.78, 5.59], [10.081, 4.96, 8.507], [2.598, 6.733, 11.71]]}}, "run_times": ["melt and quench on a learned NEP in LAMMPS, and an anneal on PET-MAD-S 1.6, 6 runs (100 atoms): 662 to 732 s each on 4 vCPUs (Intel Xeon).", "r²SCAN+rVV10 relaxation in VASP, 6 runs (100 atoms): 533 to 3,317 s each on 16 vCPUs (AMD EPYC, Intel Xeon).", "r²SCAN response to a field in VASP, 3 runs (100 atoms): 2,607 to 4,028 s each on 16 vCPUs (AMD EPYC).", "r²SCAN+rVV10 force constants in VASP, 3 runs (100 atoms): 510 to 1,191 s each on 16 vCPUs (AMD EPYC, Intel Xeon).", "r²SCAN+rVV10 elastic constants in VASP, 6 runs (100 atoms): 918 to 3,190 s each on 16 vCPUs (AMD EPYC, Intel Xeon).", "HSE06 levels in VASP, 4 runs (100 atoms): 208 to 377 s each on 16 vCPUs (AMD EPYC).", "r²SCAN optical spectrum in VASP, 4 runs (100 atoms): 677 to 1,056 s each on 16 vCPUs (AMD EPYC).", "r²SCAN response to a field in VASP, with no result: 147 s on 16 vCPUs (AMD EPYC)."]}